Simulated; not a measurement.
{"material": "La₃Sn₇ on GaAs(001)", "family": "metallic compounds on III–V and II–VI semiconductors", "design": {"semiconductor": "GaAs", "face": "(001)", "contact": "La3Sn7"}, "name": "La₃Sn₇ on GaAs(001)", "semiconductor": "GaAs", "semiconductor_face": "(001)", "contact": "La3Sn7", "contact_structure": "relaxed from COD 1563210", "contact_space_group": "Cmmm", "spin": "none, so any magnetic order is left out", "terminating_element": null, "segregated_element": null, "method": "Periodic cells of alternating semiconductor and contact, each with two interfaces and its own orientation of the contact, which takes the strain. The learned potential PET-MAD chose each cell's endings and arrangement. Our DFT code then relaxed all but the semiconductor's middle in r²SCAN (PAW, 480 eV). A barrier joins r²SCAN's Fermi level to the bulk's HSE06 band edges through the electrostatic potential in that middle, with spin–orbit coupling in the valence edge. It and the interface energy are means of the cell's two interfaces. The interface energy is against the bulk semiconductor and the strained contact, whose strain energy is the learned potential's, at the chemical potentials given, which are in the middle of any range that is left free, and against the pure element for any added atoms. That with no reservoir has each cell at the potentials that favour it least, of those that the two crystals allow. A relaxation has settled once its forces are under 0.12 eV/Å and the next step promises under 0.03 eV, or once they are under 0.35 eV/Å and two steps have gained under 0.03 eV.", "check_against_measurements": {"summary": "This method failed its comparison with measurements on such contacts. Against 47 published barriers of cleanly laid contacts on III–V crystals, nearly all pure metals and two on an antimony-covered face, it was 0.30 eV off (root mean square), and 0.19 eV too low on average. The difference between two contacts on one crystal was 0.22 eV off, which is worse than the 0.17 eV of predicting none, though the difference between two semiconductors under one metal did beat that. These compounds, the ordered alloys and interface energies are unchecked. So these values are this method's, and aren't known to be a real contact's.", "properties": {}}, "notes": ["arsenic's chemical potential is against its layers as r²SCAN relaxed them, which lie much further apart than in grey arsenic", "every interface is clean and at 0 K; the search lets the outer 3 to 4 Å of each crystal mix, which for a reactive metal can take up most or all of the contact, as that may be only 11 Å thick", "the search is short and can miss the lowest arrangement, and the barriers have no image lowering or band bending", "the k-mesh is shifted to leave out the zone's centre, so states at a band's very edge aren't sampled; a negative barrier means that the Fermi level lies in the band, and its size is rough", "VASP supplied the band edges' small steps from the k-mesh to the true extrema, and the spin–orbit shift"], "caution": "Some of these results are doubtful; see the notes after them.", "electron_barrier_eV": 0.27, "hole_barrier_eV": 0.96, "hse06_band_gap_eV": 1.23, "interface_energy_J_per_m2": -0.1, "interface_energy_with_no_reservoir_J_per_m2": 0.88, "values_are": "means over the cells", "cells_without_a_result": 0, "barrier_standard_error_eV": 0.21, "barrier_standard_error_is": "from the difference between a cell's two interfaces", "chemical_potentials_against_the_elements_eV": {"Ga": -0.45, "As": -0.45, "La": -1.26, "Sn": -0.54}, "cells": [{"contact_face": "(010)", "contact_strains_percent": [-2.1, -4.5], "area_angstrom2": 80.4, "formula": "As45Ga40La18Sn28", "electron_barrier_eV": 0.27, "hole_barrier_eV": 0.96, "interface_energy_J_per_m2": -0.1, "rough_electron_barriers_at_the_semiconductors_upper_and_lower_faces_from_the_field_in_its_middle_eV": [0.06, 0.48], "k_mesh": [4, 4, 1], "largest_force_eV_per_angstrom": 0.041, "relaxation_settled": true, "thickest_mixed_layer_angstrom": 2.3, "contact_atoms": 46, "contact_atoms_over_3.6_angstrom_from_the_semiconductors": 35, "structure_from_the_learned_potential": {"lattice_angstrom": [[4.01, 8.019, 0.0], [-8.019, 4.01, 0.0], [-0.146, -4.776, 41.025]], "species": ["Sn", "Sn", "Sn", "Sn", "Sn", "Sn", "Sn", "Sn", "La", "La", "La", "La", "As", "As", "As", "As", "As", "Ga", "Ga", "Ga", "La", "Ga", "Ga", "As", "As", "As", "As", "As", "Ga", "Ga", "Ga", "Ga", "Ga", "As", "As", "As", "As", "As", "Ga", "Ga", "Ga", "Ga", "Ga", "As", "As", "As", "As", "As", "Ga", "Ga", "Ga", "Ga", "Ga", "As", "As", "As", "As", "As", "Ga", "Ga", "Ga", "Ga", "Ga", "As", "As", "As", "As", "As", "Ga", "Ga", "Ga", "Ga", "Ga", "As", "As", "As", "As", "As", "Ga", "Ga", "Ga", "Ga", "Ga", "As", "As", "As", "As", "As", "Ga", "Ga", "Ga", "Ga", "Ga", "As", "As", "As", "As", "As", "La", "La", "La", "La", "La", "Sn", "Sn", "Sn", "Sn", "Sn", "Sn", "Sn", "Sn", "Sn", "Sn", "Sn", "Sn", "La", "La", "La", "La", "Sn", "Sn", "Sn", "Sn", "Sn", "Sn", "Sn", "Sn", "La", "La", "La", "La"], "cartesian_positions_angstrom": [[-3.971, 6.946, -16.933], [-5.965, 2.982, -16.793], [-1.868, 0.943, -16.777], [0.144, 5.01, -16.646], [-3.06, 8.901, -15.015], [-4.981, 5.078, -14.981], [-0.857, 2.975, -14.904], [1.17, 6.997, -14.786], [-3.963, 2.038, -14.192], [-7.846, 3.911, -13.846], [-1.907, 6.085, -13.772], [-6.012, 7.902, -13.493], [-2.124, 9.728, -12.294], [-3.148, 3.931, -12.091], [0.425, 1.87, -11.678], [0.167, 5.935, -11.35], [-3.834, 6.182, -11.355], [-0.938, 3.715, -11.038], [-3.318, 10.015, -10.221], [-5.915, 5.994, -9.942], [-3.987, 1.996, -9.912], [-1.894, 6.239, -9.808], [2.183, 6.003, -9.788], [-6.055, 3.92, -8.659], [-1.944, 4.06, -8.602], [1.988, 8.114, -8.576], [-2.047, 8.244, -8.51], [-6.008, 7.962, -8.465], [3.976, 8.037, -7.128], [-4.035, 4.006, -7.127], [-0.016, 3.98, -7.084], [0.051, 7.99, -7.066], [-4.024, 8.021, -7.05], [-3.999, 2.004, -5.68], [-4.003, 5.995, -5.685], [-4.012, 10.044, -5.678], [0.001, 1.989, -5.672], [-0.012, 5.992, -5.672], [2.005, 6.015, -4.253], [-2.005, 2.005, -4.253], [-2.005, 6.015, -4.253], [-2.005, 10.024, -4.253], [-6.015, 6.015, -4.253], [2.005, 8.019, -2.835], [-2.005, 4.01, -2.835], [-2.005, 8.019, -2.835], [-6.015, 4.01, -2.835], [2.005, 4.01, -2.835], [-4.01, 8.019, -1.418], [4.01, 8.019, -1.418], [0.0, 4.01, -1.418], [0.0, 8.019, -1.418], [-4.01, 4.01, -1.418], [-4.01, 10.024, 0.0], [0.0, 2.005, 0.0], [0.0, 6.015, 0.0], [-4.01, 2.005, 0.0], [-4.01, 6.015, 0.0], [-2.005, 6.015, 1.418], [-2.005, 10.024, 1.418], [-6.015, 6.015, 1.418], [2.005, 6.015, 1.418], [-2.005, 2.005, 1.418], [-2.005, 8.019, 2.835], [-6.015, 4.01, 2.835], [2.005, 4.01, 2.835], [2.005, 8.019, 2.835], [-2.005, 4.01, 2.835], [0.0, 4.01, 4.253], [0.0, 8.019, 4.253], [-4.01, 4.01, 4.253], [-4.01, 8.019, 4.253], [0.0, 0.0, 4.253], [-0.006, 6.013, 5.69], [-4.011, 2.004, 5.684], [-4.007, 6.015, 5.688], [-4.015, 10.024, 5.687], [0.004, 2.005, 5.688], [-2.005, 2.007, 7.085], [-2.008, 10.028, 7.084], [1.998, 6.018, 7.092], [-6.009, 6.014, 7.092], [-2.008, 6.016, 7.102], [1.997, 8.025, 8.519], [-6.004, 4.006, 8.518], [-2.01, 4.003, 8.526], [-6.013, 8.021, 8.525], [-2.013, 8.03, 8.527], [0.002, 0.002, 9.9], [0.001, 4.003, 9.918], [-4.018, 8.034, 9.933], [-0.007, 8.047, 9.926], [-4.008, 3.994, 9.939], [0.005, 1.974, 11.462], [-0.026, 6.029, 11.455], [-4.003, 10.064, 11.491], [-3.992, 6.0, 11.487], [-0.012, 10.031, 11.546], [-2.083, 8.021, 12.626], [-5.974, 4.115, 12.692], [-1.906, 3.94, 12.682], [1.95, 7.961, 12.686], [1.999, 4.059, 12.752], [-0.092, 5.197, 15.352], [0.991, 2.171, 15.381], [-4.045, 7.29, 15.417], [2.891, 6.184, 15.429], [-3.3, 4.29, 15.537], [-1.997, 1.409, 15.545], [-0.884, 8.18, 15.581], [-2.181, 11.072, 15.678], [1.93, 4.224, 18.691], [-2.054, 6.22, 18.601], [-0.057, 0.212, 18.412], [-4.074, 2.222, 18.06], [-1.037, 3.241, 18.09], [-5.07, 5.272, 18.13], [0.949, 7.2, 18.113], [-3.104, 9.198, 18.16], [-0.08, 5.228, 20.882], [-4.052, 7.204, 20.852], [-2.089, 1.231, 20.727], [-6.043, 3.202, 20.703], [0.903, 2.173, 20.826], [-3.076, 4.165, 20.771], [2.963, 6.276, 20.815], [-1.024, 8.257, 20.796], [-1.069, 3.185, 23.303], [-5.089, 5.202, 23.244], [0.981, 7.237, 23.296], [-3.086, 9.253, 23.24]]}, "structure_relaxed_in_r2scan": {"lattice_angstrom": [[4.01, 8.019, 0.0], [-8.019, 4.01, 0.0], [-0.131, -4.748, 41.25]], "species": ["Sn", "Sn", "Sn", "Sn", "Sn", "Sn", "Sn", "Sn", "La", "La", "La", "La", "As", "As", "As", "As", "As", "Ga", "Ga", "Ga", "La", "Ga", "Ga", "As", "As", "As", "As", "As", "Ga", "Ga", "Ga", "Ga", "Ga", "As", "As", "As", "As", "As", "Ga", "Ga", "Ga", "Ga", "Ga", "As", "As", "As", "As", "As", "Ga", "Ga", "Ga", "Ga", "Ga", "As", "As", "As", "As", "As", "Ga", "Ga", "Ga", "Ga", "Ga", "As", "As", "As", "As", "As", "Ga", "Ga", "Ga", "Ga", "Ga", "As", "As", "As", "As", "As", "Ga", "Ga", "Ga", "Ga", "Ga", "As", "As", "As", "As", "As", "Ga", "Ga", "Ga", "Ga", "Ga", "As", "As", "As", "As", "As", "La", "La", "La", "La", "La", "Sn", "Sn", "Sn", "Sn", "Sn", "Sn", "Sn", "Sn", "Sn", "Sn", "Sn", "Sn", "La", "La", "La", "La", "Sn", "Sn", "Sn", "Sn", "Sn", "Sn", "Sn", "Sn", "La", "La", "La", "La"], "cartesian_positions_angstrom": [[-3.968, 6.937, -17.009], [-5.987, 2.963, -16.894], [-1.878, 0.918, -16.83], [0.119, 4.989, -16.722], [-3.088, 8.918, -15.102], [-4.96, 5.033, -15.068], [-0.867, 2.94, -14.976], [1.183, 6.967, -14.869], [-4.003, 2.012, -14.226], [-7.818, 3.901, -13.905], [-1.893, 6.085, -13.842], [-6.0, 7.843, -13.618], [-2.098, 9.766, -12.194], [-3.066, 3.925, -12.134], [0.438, 1.825, -11.654], [0.198, 5.937, -11.332], [-3.808, 6.132, -11.345], [-0.864, 3.722, -11.082], [-3.321, 10.021, -10.153], [-5.902, 5.955, -9.93], [-3.992, 2.063, -9.938], [-1.868, 6.242, -9.808], [2.187, 6.004, -9.737], [-6.053, 3.922, -8.572], [-1.954, 4.078, -8.576], [1.969, 8.14, -8.566], [-2.045, 8.254, -8.488], [-6.008, 7.939, -8.454], [3.95, 8.05, -7.116], [-4.015, 4.016, -7.091], [-0.019, 3.985, -7.088], [0.047, 8.003, -7.057], [-4.026, 8.015, -7.046], [-4.0, 2.007, -5.656], [-4.003, 6.004, -5.661], [-4.016, 10.048, -5.671], [-0.004, 1.999, -5.657], [-0.011, 5.994, -5.663], [2.005, 6.015, -4.253], [-2.005, 2.005, -4.253], [-2.005, 6.015, -4.253], [-2.005, 10.024, -4.253], [-6.015, 6.015, -4.253], [2.005, 8.019, -2.835], [-2.005, 4.01, -2.835], [-2.005, 8.019, -2.835], [-6.015, 4.01, -2.835], [2.005, 4.01, -2.835], [-4.01, 8.019, -1.418], [4.01, 8.019, -1.418], [0.0, 4.01, -1.418], [0.0, 8.019, -1.418], [-4.01, 4.01, -1.418], [-4.01, 10.024, 0.0], [0.0, 2.005, 0.0], [0.0, 6.015, 0.0], [-4.01, 2.005, 0.0], [-4.01, 6.015, 0.0], [-2.005, 6.015, 1.418], [-2.005, 10.024, 1.418], [-6.015, 6.015, 1.418], [2.005, 6.015, 1.418], [-2.005, 2.005, 1.418], [-2.005, 8.019, 2.835], [-6.015, 4.01, 2.835], [2.005, 4.01, 2.835], [2.005, 8.019, 2.835], [-2.005, 4.01, 2.835], [0.0, 4.01, 4.253], [0.0, 8.019, 4.253], [-4.01, 4.01, 4.253], [-4.01, 8.019, 4.253], [0.0, 0.0, 4.253], [-0.003, 6.013, 5.673], [-4.009, 2.003, 5.668], [-4.006, 6.014, 5.671], [-4.012, 10.024, 5.67], [0.004, 2.004, 5.671], [-2.003, 2.002, 7.075], [-2.005, 10.02, 7.074], [2.002, 6.013, 7.08], [-6.009, 6.007, 7.079], [-2.006, 6.011, 7.088], [2.003, 8.02, 8.491], [-6.0, 3.998, 8.49], [-2.01, 3.999, 8.497], [-6.01, 8.013, 8.494], [-2.008, 8.022, 8.498], [0.01, -0.012, 9.878], [0.003, 3.989, 9.886], [-4.016, 8.013, 9.905], [-0.002, 8.028, 9.896], [-4.005, 3.989, 9.916], [0.017, 1.97, 11.4], [-0.027, 6.008, 11.397], [-4.001, 10.043, 11.426], [-3.985, 5.994, 11.434], [-0.006, 10.014, 11.472], [-2.084, 8.002, 12.675], [-5.966, 4.101, 12.718], [-1.88, 3.913, 12.75], [1.943, 7.935, 12.718], [2.011, 4.053, 12.809], [-0.078, 5.216, 15.374], [0.997, 2.218, 15.429], [-4.047, 7.316, 15.478], [2.888, 6.187, 15.463], [-3.292, 4.333, 15.526], [-1.987, 1.403, 15.528], [-0.9, 8.176, 15.574], [-2.199, 11.133, 15.681], [1.924, 4.234, 18.731], [-2.047, 6.223, 18.707], [-0.054, 0.222, 18.393], [-4.072, 2.224, 17.89], [-1.062, 3.233, 18.127], [-5.057, 5.26, 18.186], [0.946, 7.228, 18.162], [-3.082, 9.216, 18.207], [-0.088, 5.232, 20.943], [-4.05, 7.22, 20.905], [-2.072, 1.24, 20.771], [-6.071, 3.216, 20.738], [0.889, 2.163, 20.875], [-3.082, 4.154, 20.812], [2.968, 6.306, 20.862], [-1.019, 8.275, 20.836], [-1.064, 3.196, 23.413], [-5.097, 5.204, 23.322], [0.976, 7.243, 23.39], [-3.076, 9.27, 23.329]]}}], "notes_on_the_results": {"notes": ["in cell 1 the two interfaces together are rich in the semiconductor's anions, as the search could choose among a face's endings and add atoms; a real contact with fewer to draw on could have another barrier", "at electron barriers under 0.23 eV the Fermi level is inside r²SCAN's own conduction band, whose electrons may hold the barrier up", "in its cell the two crystals have mixed, so the interface isn't abrupt: the barrier there is that of the mixed layer found, and not of the contact's own crystal and face, and the interface energy includes the heat of that reaction, as far as this thin cell and short search let it go", "the search could add or remove atoms at the chemical potentials given, as if from a reservoir, and the interface energy includes what that gained; had the two crystals been their only source, with pure elements left over, the same cells would give 0.88 J/m², or less if those elements reacted in turn", "the calculated gap is 0.2 to 0.4 eV narrower than the measured one"]}, "run_times": ["structure search with the learned potential PET-MAD (131 atoms): 593 s on 16 vCPUs (Intel Xeon).", "r²SCAN relaxation in our DFT code (131 atoms): 520 s on 16 vCPUs (Intel Xeon).", "r²SCAN single point in our DFT code (131 atoms): 366 s on 60 vCPUs (AMD EPYC)."]}